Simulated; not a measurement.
{"formula": "Zn3Se2S", "space_group": "Cc", "property": "core-level shift in X-ray photoemission", "of": {"line": "S 2p", "reference": "2H-TaS₂, in space group 194"}, "method": {"name": "r²SCAN without spin–orbit coupling, with a core electron taken out of one atom in a supercell of 36 atoms, and the valence electrons relaxed (ΔSCF). Our own script subtracts the reference crystal's result", "program": "VASP 6.6.1, with our DFT code and pydefect 0.10.1 for a charged supercell's images", "known_error": "In our tests on 31 lines of mostly covalent crystals with a gap and no oxygen or halogen, it missed the measured shifts by 0.3 eV on average, usually too high, and by about 0.9 in diamond, AlN and ZnS, while in ionic oxides most shifts were about 1 eV too high."}, "notes": ["The hole leaves the supercell charged. The screening part includes a correction of +0.36 eV for its periodic images, with the electrons' permittivity of 6.1 that our DFT code gives in r²SCAN.", "Counted from the valence band's top, as the known error's measurements of such crystals are too, a shift tells as much of that top as of the atom's charge. Counted from the Fermi level, as most spectra are, the line would lie higher by up to that top's real distance from the conduction band. The top is r²SCAN's, whose error differs between kinds of state, so a small shift between two crystals with unlike tops may be the functional's.", "A positive shift is a higher binding energy than the reference's. The initial-state part is from the level's depth in the ground state, and the screening part is positive where the hole is screened less well than in the reference. Satellites, vibrations and surfaces are left out.", "The level's depth is from the crystal's own cell, and the screening part from two runs of the supercell with the same settings, with the hole and without. There the hole's atom is a species of its own, and the others may have softer PAW files.", "The reference was calculated at its measured structure.", "The remaining notes are on the crystal's structure and ground state.", "The gap in r²SCAN is typically 20 to 30% too narrow, by our tests."], "structure": {"cell": {"a": 6.825, "b": 11.823, "c": 6.822, "beta": 109.44}, "sites": [["Zn", "4a", 0, 0.0775, 0], ["Zn", "4a", 0.0034, 0.2432, 0.513], ["Zn", "4a", 0.0186, 0.4165, 0.0135], ["Se", "4a", 0.3817, 0.084, 0.1335], ["Se", "4a", 0.3826, 0.2521, 0.6334], ["S", "4a", 0.3823, 0.4187, 0.1342]], "relaxed_in": "r²SCAN", "starting_structure": "a calculated one from the Alexandria database"}, "values": {"binding_energy_from_the_valence_band_top_eV": 161.25, "binding_energy_shift_eV": 0.44, "initial_state_part_eV": -0.24, "screening_part_eV": 0.68, "counted_from": "the valence band's top", "reference_counted_from": "the Fermi level"}, "ground_state": {"method": "r²SCAN", "program": "our DFT code", "energy_above_hull_meV_per_atom": 5, "magnetic_order": "none"}, "run_times": {"this_property": ["Our DFT code, r²SCAN DFPT permittivity and Born charges with their ground state (12 atoms, 80 k-points, 7×7×7 k-mesh for the density and further k-points of its own for the field's response): 1.8 min on 16 vCPUs (AMD EPYC).", "pydefect, image-charge correction: 2 s on 4 vCPUs (Intel Xeon).", "Its runs, timed or not, include those on its reference."]}}